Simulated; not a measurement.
{"formula": "YbH2P2O7", "space_group": "C2/c", "property": "electric field gradients and quadrupole couplings", "method": {"name": "r²SCAN", "program": "dft", "known_error": "In our tests on 74 crystals, 83 quadrupole couplings of various elements lay typically 10% from the measured ones, and within 25% four times in five, though small ones can be far off."}, "notes": ["The gradients are for atoms at rest. Vzz is the tensor's principal value of largest size. A coupling is the size of eQVzz/h, for the isotope's tabulated quadrupole moment Q (Stone, IAEA, INDC(NDS)-0833, 2021). A site's number counts its element's sites in the structure's order.", "Spin–orbit coupling is left out, which can move the gradients at and beside Yb. In our tests it moved some heavy elements' by next to nothing, and Bi's in Bi₂Se₃ by over half.", "Our tests had no ²H. Where water or a CH₃, NH₃ or NH₄ group turns, a measured coupling is an average, and can be far smaller.", "The remaining notes are on the crystal's structure and ground state.", "r²SCAN binds trivalent Yb too weakly, by about 0.6 eV for each Yb atom beyond its usual error, and divalent YbCl₂ by 0.4, in our tests against measurement."], "caution": "Some of these results are doubtful; see the notes after them.", "structure": {"cell": {"a": 7.401, "b": 8.142, "c": 9.863, "beta": 100.98}, "sites": [["Yb", "4a", 0, 0, 0], ["H", "8f", 0.2153, 0.2915, 0.1527], ["P", "8f", 0.1634, 0.3874, 0.6908], ["O", "4e", 0, 0.5235, 0.25], ["O", "8f", 0.091, 0.2442, 0.6041], ["O", "8f", 0.1971, 0.1716, 0.1747], ["O", "8f", 0.2437, 0.0231, 0.8736]], "relaxed_in": "r²SCAN", "starting_structure": "a guess, made by putting other elements into another crystal's structure, and relaxing or resizing it with learned potentials"}, "values": {"sites": {"Yb": {"Vzz_1e21_V_per_m2": null}, "H": {"Vzz_1e21_V_per_m2": 2.32, "asymmetry": 0.13, "isotope": "2H", "quadrupole_coupling_size_MHz": 0.161, "highest_NQR_line_MHz": 0.126}, "P": {"Vzz_1e21_V_per_m2": -5.9, "asymmetry": 0.75}, "O1": {"Vzz_1e21_V_per_m2": 12.8, "asymmetry": 0.5, "Vzz_axis": "at 27° to its shortest bond (to P)", "isotope": "17O", "quadrupole_coupling_size_MHz": 7.94, "highest_NQR_line_MHz": 2.28}, "O2": {"Vzz_1e21_V_per_m2": 8.17, "asymmetry": 0.03, "Vzz_axis": "towards a neighbouring P", "isotope": "17O", "quadrupole_coupling_size_MHz": 5.06, "highest_NQR_line_MHz": 1.52}, "O3": {"Vzz_1e21_V_per_m2": 10.9, "asymmetry": 0.97, "isotope": "17O", "quadrupole_coupling_size_MHz": 6.77, "highest_NQR_line_MHz": 1.8}, "O4": {"Vzz_1e21_V_per_m2": 8.39, "asymmetry": 0.37, "Vzz_axis": "towards a neighbouring P", "isotope": "17O", "quadrupole_coupling_size_MHz": 5.19, "highest_NQR_line_MHz": 1.52}}}, "ground_state": {"method": "r²SCAN", "program": "dft", "energy_above_hull_meV_per_atom": 66, "magnetic_order": "none"}, "notes_on_the_results": {"notes": ["In 10²¹ V/m², Vzz comes out as −18.5 (asymmetry 0.89) at Yb. That isn't given as a value, since the f shell may be partly filled, and this calculation can't be relied on for which of its orbitals are filled.", "By Löwdin's projections, O1's p orbital along the axis of Vzz holds 1.48 electrons, and the two across it 1.80 each on average; O3's p orbital along the axis of Vzz holds 1.48 electrons, and the two across it 1.78 each on average; O4's p orbital along the axis of Vzz holds 1.55 electrons, and the two across it 1.76 each on average. These counts move charge from anions to cations, so they compare only between sites with like neighbours, and to about 0.03 electron. In our tests such counts followed large changes of a gradient, but not always those of about 10%.", "At H and P, a coarser mesh of k-points may change the gradient by up to a quarter, or by 0.04 × 10²¹ V/m² where it is small.", "Where the asymmetry is near 1, Vzz's sign and axis say little.", "The remaining notes are on the crystal's structure and ground state.", "r²SCAN puts ytterbium's filled 4f states too high, which often closes a gap. In that functional the crystal's electrons nearly fill whole bands, so the real one may well be a semiconductor.", "Spin–orbit coupling takes the ground state's density of states at the Fermi level from 0.08 to 0.79 per eV per atom. So large a change may come from a sharp peak, and is then unreliable."]}, "run_times": {"this_property": ["r²SCAN single point with electric field gradients, 2 runs (24 atoms): 29 s (324 k-points) and 41 s (720 k-points) on 16 vCPUs (Intel Xeon).", "r²SCAN single point (24 atoms, 324 k-points): 36 s on 16 vCPUs (Intel Xeon).", "Together these used 28 vCPU-minutes."]}}